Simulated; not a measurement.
{"formula": "CuNi2Te3", "space_group": "P2_1/m", "property": "optical response and colour of a metal", "method": {"name": "r²SCAN+rVV10", "program": "dft", "known_error": "In our tests on 21 metals, its reflectance near 633 nm missed the measured one by 4 percentage points in the median, but by 19 to 28 in copper, TiN and AuAl₂, and in an earlier test by 38 in VN."}, "notes": ["The spectrum is that of independent particles, without local fields or spin–orbit coupling. The free electrons' damping isn't calculated, but taken as 0.1 eV. The transitions between bands are smeared by 0.1 eV, and their lifetimes, which would smooth peaks and dips, are left out.", "A reflectance is a flat surface's at normal incidence, and the colour is that of its mirror reflection in daylight. They and ε are means over polarisations. The film is free-standing and has that mean ε, and the sunlight is AM1.5G. The sphere is far smaller than the wavelength, and a value for a range is a mean over photon energy.", "Local fields would change ε most for light polarised perpendicular to its layers.", "The lowest plasmon is taken as the first energy at which ε₁ rises through zero with an ε₂ under 2, or under 5 if that zero is sharp. The strongest peak of energy loss can lie far higher. Over 8 eV ε₁ often grazes zero, so the plasmon can be many eV wide, and another zero could have counted. Its energy hasn't been tested against measurement."], "structure": {"cell": {"a": 7.494, "b": 3.603, "c": 9.835, "beta": 107.2}, "sites": [["Cu", "2e", 0.1037, 0.25, 0.0872], ["Ni", "2e", 0.5433, 0.25, 0.4278], ["Ni", "2e", 0.7145, 0.25, 0.7036], ["Te", "2e", 0.0743, 0.25, 0.818], ["Te", "2e", 0.2269, 0.25, 0.4782], ["Te", "2e", 0.4556, 0.25, 0.1716]], "relaxed_in": "r²SCAN+rVV10", "starting_structure": "a calculated one from the Open Quantum Materials Database"}, "values": {"unscreened_plasma_energy_of_free_electrons_eV": 3.24, "least_unscreened_plasma_energy_over_polarisations_eV": 1.89, "polarisation_of_plasmon_and_onset": "in the direction in which the crystal conducts best", "lowest_plasmon_eV": 17.18, "interband_onset_eV": null, "reflectance_percent": {"450 nm": 37, "550 nm": 48, "633 nm": 53, "650 nm": 55}, "permittivity_at_633_nm": {"ε1": -5.0, "ε2": 10}, "interband_ε2": {"0.5 eV": 67, "0.75 eV": 40, "1 eV": 34, "1.25 eV": 25, "1.5 eV": 19, "2 eV": 9.7, "3 eV": 6.1, "5 eV": 7.7}, "plasmonic_quality_−ε1/ε2_at_633_nm": 0.49, "colour_CIELAB": {"L*": 75, "a*": 0, "b*": 13, "C*": 13}, "sunlight_absorbed_by_an_opaque_piece_percent": 45, "daylight_through_a_10_nm_film_percent": 45, "width_of_hyperbolic_range_eV": 0.0, "absorption_of_a_small_sphere_in_water_um2_per_um3": {"400 to 700 nm": 25, "700 to 1350 nm": 6.3}, "mean_interband_ε2_from_800_to_2500_nm": 35}, "ground_state": {"method": "r²SCAN+rVV10", "program": "dft", "energy_above_hull_meV_per_atom": 75, "magnetic_order": "none"}, "notes_on_the_results": {"notes": ["The free electrons' plasma energy is 3.24 eV (4.5 along b, 2.8 at 45° from c and 1.9 at 28° from a). The plasmon is given for light polarised in the direction in which the crystal conducts best. That polarisation's ε₁ first rises through zero at 3.26 eV, but with an ε₂ of 5.3 that is too damped to count as a plasmon. The lowest zero that is sharp, or has little loss, is the plasmon at 17.18 eV.", "Up to 8 eV, the mean ε₂ of the transitions between bands has a local peak of 8.8 at 4.7 eV. For light polarised in the direction in which the crystal conducts best, the ε₂ of the transitions between bands is already over 1 at 0.3 eV, the lowest energy that is looked at, so no onset is given. A clear window, in which it stays under 1 just above the plasmon, is looked for only where the plasmon lies under 5 eV.", "At 633 nm, by axis, ε is −12 + 12i along b, −4.1 + 11i at 38° from c and 1.4 + 8.1i at 21° from a. Depending on the polarisation, the reflectance runs from 35 to 71%, a contrast of 36 points.", "The absorption of a small sphere of it in water has no strong, clear peak between 0.5 and 5 eV, but rises to 58 μm² per μm³ by 5 eV. The sphere's plasmon needs ε₁ near −3.5 and a small ε₂.", "From 0.35 eV to 3.26 eV, ε₁ is negative for one polarisation and positive for another, and that is the widest of several such stretches. But to count as hyperbolic it has to be larger in size than ε₂ in both, and no such range is 0.05 eV wide. Within that stretch it comes nearest at 2.55 eV, where ε is −4.9 + 5.8i along b and 4.4 + 5.2i at 26° from a."]}, "run_times": {"this_property": ["r²SCAN+rVV10 single point with independent-particle optics (12 atoms, 240 k-points, 120-point k-mesh for the optics, 199 bands, k·p interpolation between the k-points): 53 s on 16 vCPUs (Intel Xeon)."]}}